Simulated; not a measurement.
{"material": "amorphous HfO₂", "defect": "Mn in place of Hf", "method": "These results are calculated by density functional theory, in the hybrid HSE06 unless a key names another functional. The film is modelled by 6 periodic cells, with no surface, which were chosen from 12 for a low energy and a wide gap. First the learned potential PET-MAD-S 1.6 quenched them from the melt at about 70 K/ps, with springs to keep hot anions from pairing. r²SCAN then aged each by keeping whichever of over 100 local disturbances lowered it, and r²SCAN+rVV10 relaxed it to zero stress. Plain r²SCAN then relaxed its atoms once more. Each site is a random Hf atom of a cell. The film only relaxes about the defect, and isn't melted or annealed with it, so an impurity that was there during growth may be bonded otherwise. Our plane-wave PAW DFT code relaxed each charge at fixed volume and spin, first in r²SCAN (500 eV) from distorted starts and from the neighbouring charges' structures, and then in HSE06 (450 eV) from the best of those, at Γ. Spin–orbit coupling and zero-point motion are left out. Charged cells have Kumagai and Oba's correction, and vertical levels that of Gake et al., both in our own code, with the film's dielectric constants from perturbation theory in r²SCAN, at Γ in one to three of its cells.", "known_error": "In our tests, mostly on vacancies, H and main-group guests in oxides and nitrides, a site's thermodynamic level in HSE06 moved by 0.05 eV in VASP at the same structures (root mean square), by 0.2 in a cell four times as large, and by 0.2 with 60% more starts, which moved a mean of six sites by 0.1. Most hardly moved, and a few by 1 eV or more. Those starts moved HSE06's vertical levels by 0.4 eV, and formation energies in both HSE06 and r²SCAN by 0.2, apart from two sites in Si₃N₄. Where we compared them, HSE06's gaps of such cells lay from about 1.5 eV under measured ones (SiO₂ and AlN) to about 1 over (Nb₂O₅), so whether a level near an edge is in a real film's gap isn't settled.", "check_against_measurements": "In HSE06, eleven vertical levels in amorphous oxides were 0.9 eV from measured absorption, photoemission and detrapping energies (root mean square), which misses our bar of 0.6, though an absorption also has the attraction that these leave out. The error in a change was 1.2 eV, against 2.1 for predicting none. HSE06's thermodynamic levels in two silicate glasses failed against redox potentials in melts: under 80% of pairs were in order, and changes were worse than predicting none. A melt compensates each charge and these cells don't, and the errors follow the defect's charge, by about 1 eV for each unit.", "definitions": "A level is the Fermi level at which two relaxed charges are equal in energy, whatever barrier lies between them. A vertical level keeps the atoms of its first charge, and has no attraction between electron and hole. Each method's edges are its own highest filled and lowest empty levels of the same cell with nothing added. They can be tail states, and they and the film's own traps can lie on the miscoordinated atoms that a fast quench leaves. U is the level at which a charge gains an electron less that at which it loses one. It is given only at sites where every carrier is on or beside the defect, and the spin on the Mn changes in both steps with no bond between anions made or broken, so its mean needn't be the difference of the mean levels. A carrier counts as spread if under about half of it lies in a sphere of 15 atoms' volume. So small a cell can't hold a shallow, hydrogen-like state. A state with no unpaired electron is spin-restricted. Each method has its own state of each charge, which is the lowest that it found, except that one with a spread carrier has to be 0.7 eV lower to count, and one with a carrier trapped elsewhere 0.5 eV. Charges that weren't tried can be lower, as the film itself can trap further carriers. A bond is any contact within 0.45 Å of the covalent radii's sum that no third atom bridges at over 80°. Formation energies have the Fermi level at the method's own valence edge, and exchange atoms with δ-Mn and hcp Hf. They leave out what the glass itself gained, where undoing the defect shows a gain. If the Mn held all the change, its formal valence would be the charge plus 4. An atom's spin or share is that in its Voronoi cell.", "charges_tried": ["+1", "0", "−1", "−2"], "site": "6 of 6", "place_angstrom": [3.75, 8.6, 3.21], "bonds_of_the_Hf_that_was_there_in_r2scan": "O at 2.09, O at 2.11, O at 2.13, O at 2.13, O at 2.21, O at 2.21, O at 2.23 Å", "the_host_cells_atoms_by_number_of_bonds_in_r2scan": {"Hf": {"5": 1, "6": 12, "7": 19, "8": 4}, "O": {"2": 3, "3": 42, "4": 25, "5": 2}}, "structure_before_relaxing_made_from_the_r2scan_host": {"lattice_angstrom": [[11.318, 0.218, -0.187], [0.216, 10.967, -0.018], [-0.187, -0.018, 10.689]], "positions_angstrom": {"Hf1": [10.1, 7.27, 6.88], "Hf2": [10.08, 7.34, -0.16], "Hf3": [4.22, 4.71, 1.27], "Hf4": [3.18, 8.56, 7.41], "Hf5": [4.3, 5.72, 5.97], "Hf6": [0.74, 1.91, 9.26], "Hf7": [3.31, 7.65, 10.53], "Hf8": [9.92, 6.94, 3.65], "Hf9": [4.31, 1.42, 3.61], "Hf10": [8.03, 4.73, 6.18], "Hf11": [7.99, 10.23, 10.1], "Hf12": [1.18, 5.61, 9.34], "Hf13": [7.8, 1.91, 4.42], "Hf14": [5.63, 3.45, 8.88], "Hf15": [8.94, 9.8, 5.06], "Hf16": [10.22, 3.78, 3.94], "Hf17": [-0.33, 9.79, 8.67], "Hf18": [8.78, 4.35, 9.51], "Hf19": [6.71, 10.39, 2.45], "Hf20": [6.57, 7.14, 8.35], "Hf21": [2.04, 3.28, 3.38], "Hf22": [1.45, 6.5, 2.17], "Hf23": [1.15, 5.49, 5.66], "Hf24": [7.9, 4.55, 2.11], "Hf25": [6.62, 7.55, 4.53], "Hf26": [10.22, 2.08, 1.03], "Hf27": [1.9, 0.21, 1.03], "Hf28": [3.78, 1.9, 6.77], "Hf29": [4.54, -0.04, 9.56], "Hf30": [0.54, 1.5, 5.99], "Hf31": [6.94, 7.34, 1.05], "Hf32": [6.18, 10.42, 6.59], "Hf33": [1.08, 9.06, 5.13], "Hf34": [10.05, 9.96, 1.89], "Hf35": [8.76, 1.84, 7.6], "O36": [9.69, 5.17, 2.56], "O37": [3.11, 9.21, 5.15], "O38": [9.78, 5.43, 5.28], "O39": [1.72, 8.12, 3.36], "O40": [7.88, 0.41, 6.14], "O41": [3.01, 9.28, 1.21], "O42": [3.91, 9.16, 9.28], "O43": [-0.02, 0.03, 1.91], "O44": [1.46, 3.71, 9.03], "O45": [4.67, 6.93, 7.61], "O46": [5.22, 1.12, 5.49], "O47": [6.82, 5.11, 8.75], "O48": [8.09, 9.11, 1.48], "O49": [5.84, 8.35, 2.53], "O50": [0.67, 3.43, 5.29], "O51": [7.43, 2.56, 8.99], "O52": [6.85, 9.63, 4.55], "O53": [2.89, 4.73, 4.82], "O54": [10.83, 1.2, 7.48], "O55": [6.56, 8.44, 6.69], "O56": [8.64, 3.49, 0.59], "O57": [6.64, 10.46, 8.54], "O58": [4.18, 3.32, 2.84], "O59": [8.41, 6.46, 7.53], "O60": [6.31, 1.42, 3.07], "O61": [10.65, 7.96, 8.67], "O62": [4.65, 7.15, 4.48], "O63": [10.56, 7.67, 1.81], "O64": [8.84, 0.55, 0.82], "O65": [4.28, 10.51, 7.26], "O66": [7.81, 4.04, 4.18], "O67": [8.43, 6.07, 0.42], "O68": [6.09, 5.48, 1.71], "O69": [6.28, 10.68, 0.41], "O70": [13.85, 1.58, 2.38], "O71": [8.97, 2.56, 2.78], "O72": [8.68, 7.77, 5.19], "O73": [9.27, 3.87, 7.57], "O74": [4.69, 10.48, 3.01], "O75": [0.48, 5.53, 3.71], "O76": [0.31, 5.68, 7.47], "O77": [3.1, 5.57, 10.33], "O78": [8.67, 10.98, 3.39], "O79": [-0.68, 5.29, -0.74], "O80": [1.95, 1.55, 7.47], "O81": [4.43, 3.86, 7.11], "O82": [10.03, 2.55, 9.59], "O83": [2.17, 4.61, 1.87], "O84": [4.95, 3.51, 10.67], "O85": [4.87, 1.65, 8.45], "O86": [10.4, 9.15, 3.78], "O87": [9.76, 2.22, 5.3], "O88": [2.78, 1.97, 4.98], "O89": [3.51, 6.84, 1.9], "O90": [2.57, 6.8, 6.28], "O91": [0.65, 10.94, 4.84], "O92": [10.21, 9.42, -0.15], "O93": [1.0, 6.91, 0.3], "O94": [5.38, 7.29, 10.3], "O95": [8.98, 0.03, 8.69], "O96": [7.32, 2.83, 6.29], "O97": [11.37, 7.46, 5.24], "O98": [12.01, 2.19, 11.05], "O99": [2.2, 7.41, 8.86], "O100": [10.13, 9.39, 6.61], "O101": [0.15, 2.76, 2.81], "O102": [7.8, 8.15, 9.74], "O103": [3.03, 0.9, 10.38], "O104": [7.86, 6.76, 3.06], "O105": [1.33, 9.34, 7.2], "O106": [0.72, -0.22, 9.83], "O107": [6.39, 5.84, 5.77], "Mn108": [3.75, 8.6, 3.21]}}, "gap_in_hse06_ev": 5.61, "gap_in_r2scan_ev": 4.49, "levels": [{"charges": "+1/0", "above_valence_edge_in_hse06_ev": 1.5, "below_conduction_edge_in_hse06_ev": 4.11, "above_valence_edge_in_r2scan_ev": 0.64}, {"charges": "0/−1", "above_valence_edge_in_hse06_ev": 1.55, "below_conduction_edge_in_hse06_ev": 4.07, "above_valence_edge_in_r2scan_ev": 1.36}, {"charges": "−1/−2", "above_valence_edge_in_hse06_ev": 2.36, "below_conduction_edge_in_hse06_ev": 3.25, "above_valence_edge_in_r2scan_ev": 1.97}], "vertical_levels": [{"from_charge": "+1", "to_charge": "0", "above_valence_edge_in_hse06_ev": 4.16, "below_conduction_edge_in_hse06_ev": 1.45}, {"from_charge": "0", "to_charge": "−1", "above_valence_edge_in_hse06_ev": 3.07, "below_conduction_edge_in_hse06_ev": 2.54}, {"from_charge": "−1", "to_charge": "−2", "above_valence_edge_in_hse06_ev": 4.46, "below_conduction_edge_in_hse06_ev": 1.15}, {"from_charge": "−2", "to_charge": "−1", "above_valence_edge_in_hse06_ev": 0.93, "below_conduction_edge_in_hse06_ev": 4.68}], "u_by_charge_in_hse06_ev": {"−1": 0.81}, "states_in_hse06": [{"charge": "+1", "unpaired_electrons": 4, "carriers": "on or beside the defect", "lowest_of_the_charges_tried_at_fermi_levels": "below 1.50 eV", "formation_energy_in_r2scan_ev": 6.36, "correction_included_in_hse06_ev": -0.11, "bonds_of_the_added_Mn": "O at 1.86, O at 1.90, O at 1.91, O at 2.00, O at 2.04 Å", "new_bonds_between_anions": ["O37–O39 at 1.45 Å"], "atoms_with_most_spin": [{"atom": "Mn108", "spin": 3.71}], "other_minima": [{"uncorrected_energy_over_this_in_hse06_ev": 0.14, "unpaired_electrons": 4, "carriers": "some trapped elsewhere in the film"}, {"uncorrected_energy_over_this_in_hse06_ev": 0.14, "unpaired_electrons": 2, "carriers": "some trapped elsewhere in the film"}], "unpaired_electrons_tried_in_either_method": [0, 2, 4], "starts": {"HSE06": 5, "r²SCAN": 20}, "largest_force_ev_per_angstrom": 0.039, "relaxed_positions_of_atoms_that_moved_over_0.15_angstrom": {"Hf28": [3.66, 2.4, 6.63], "Hf29": [4.43, 0.11, 9.71], "Hf33": [0.75, 9.1, 5.17], "O37": [2.55, 8.9, 4.04], "O39": [1.43, 8.37, 3.29], "O41": [3.11, 9.45, 0.99], "O42": [3.85, 9.33, 9.17], "O46": [5.02, 1.26, 5.59], "O47": [6.83, 5.04, 8.9], "O51": [7.43, 2.41, 8.96], "O53": [2.97, 4.36, 5.38], "O55": [6.84, 8.54, 6.78], "O57": [6.41, 10.51, 8.59], "O59": [8.52, 6.31, 7.66], "O62": [4.76, 6.91, 4.47], "O65": [4.26, 9.78, 6.44], "O75": [0.68, 5.51, 3.75], "O81": [4.66, 4.05, 7.3], "O83": [2.28, 4.68, 1.95], "O84": [4.89, 3.28, 10.71], "O85": [4.64, 1.61, 8.28], "O86": [10.25, 9.12, 3.81], "O88": [2.61, 1.83, 4.91], "O89": [3.46, 7.11, 1.92], "O91": [0.49, 10.97, 4.79], "O103": [2.78, 1.04, 10.23], "O107": [6.5, 5.94, 6.03], "Mn108": [4.02, 8.76, 2.69]}}, {"charge": "0", "unpaired_electrons": 3, "carriers": "on or beside the defect", "lowest_of_the_charges_tried_at_fermi_levels": "above 1.50 eV and below 1.55 eV", "formation_energy_in_r2scan_ev": 7.0, "bonds_of_the_added_Mn": "O at 1.86, O at 1.89, O at 1.92, O at 1.93, O at 2.05, O at 2.10 Å", "atoms_with_most_spin": [{"atom": "Mn108", "spin": 3.08}], "other_minima": [{"uncorrected_energy_over_this_in_hse06_ev": 0.17, "unpaired_electrons": 3, "carriers": "some trapped elsewhere in the film"}, {"uncorrected_energy_over_this_in_hse06_ev": 0.29, "unpaired_electrons": 3}, {"uncorrected_energy_over_this_in_hse06_ev": 0.47, "unpaired_electrons": 3, "carriers": "some trapped elsewhere in the film"}], "unpaired_electrons_tried_in_either_method": [1, 3], "starts": {"HSE06": 4, "r²SCAN": 13}, "largest_force_ev_per_angstrom": 0.018, "relaxed_positions_of_atoms_that_moved_over_0.15_angstrom": {"Hf9": [4.24, 1.29, 3.65], "Hf33": [1.25, 9.05, 5.16], "O37": [3.13, 9.24, 5.54], "O39": [2.05, 8.21, 3.34], "O41": [3.18, 9.18, 1.22], "O49": [5.76, 8.34, 2.38], "O74": [4.62, 10.34, 3.07], "O100": [9.99, 9.37, 6.68], "O105": [1.22, 9.26, 7.28], "Mn108": [3.89, 8.44, 2.8]}}, {"charge": "−1", "unpaired_electrons": 4, "carriers": "on or beside the defect", "lowest_of_the_charges_tried_at_fermi_levels": "above 1.55 eV and below 2.36 eV", "formation_energy_in_r2scan_ev": 8.36, "correction_included_in_hse06_ev": 0.27, "bonds_of_the_added_Mn": "O at 1.89, O at 1.90, O at 1.91, O at 2.02 Å", "atoms_with_most_spin": [{"atom": "Mn108", "spin": 3.81}], "unpaired_electrons_tried_in_either_method": [0, 2, 4], "starts": {"HSE06": 2, "r²SCAN": 18}, "largest_force_ev_per_angstrom": 0.054, "relaxed_positions_of_atoms_that_moved_over_0.15_angstrom": {"O37": [3.12, 9.07, 5.2], "O41": [2.76, 9.26, 0.89], "O42": [4.05, 9.08, 9.2], "O89": [3.5, 6.95, 2.0], "Mn108": [3.56, 8.24, 3.56]}}, {"charge": "−2", "unpaired_electrons": 5, "carriers": "on or beside the defect", "lowest_of_the_charges_tried_at_fermi_levels": "above 2.36 eV", "formation_energy_in_r2scan_ev": 10.33, "correction_included_in_hse06_ev": 0.7, "bonds_of_the_added_Mn": "O at 2.13, O at 2.17, O at 2.19, O at 2.26, O at 2.30, O at 2.38 Å", "atoms_with_most_spin": [{"atom": "Mn108", "spin": 4.65}], "unpaired_electrons_tried_in_either_method": [1, 3, 5], "starts": {"HSE06": 2, "r²SCAN": 14}, "largest_force_ev_per_angstrom": 0.018, "relaxed_positions_of_atoms_that_moved_over_0.15_angstrom": {"O37": [3.1, 9.17, 5.42], "O41": [2.84, 9.24, 0.98]}}]}